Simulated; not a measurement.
{"formula": "LaCo9Ga4", "space_group": "I4/mcm", "property": "electric field gradients and quadrupole couplings", "method": {"name": "r²SCAN", "program": "dft", "known_error": "In our tests on 74 crystals, none a known magnet or with a U, 83 quadrupole couplings lay typically 10% from the measured ones, but small ones can be far off, and in four salts with nearly degenerate d orbitals Fe's Mössbauer splittings were mostly 1.6 to 3 times too large."}, "notes": ["The gradients are for atoms at rest. Vzz is the tensor's principal value of largest size. A coupling is the size of eQVzz/h, for the isotope's tabulated quadrupole moment Q (Stone, IAEA, INDC(NDS)-0833, 2021). A site's number counts its element's sites in the structure's order.", "The gradients are those of the magnetic state, whose order, uneven filling of the orbitals or slight distortion can give a site a gradient or an asymmetry that the structure's symmetry forbids. Where it makes a site's atoms differ, the largest is given. An NQR line leaves out the hyperfine field of that order, which would split it.", "The remaining notes are on the crystal's structure and ground state.", "r²SCAN puts the magnetic metals Cr, Fe and Co too low in energy beside many of their compounds, so one that has been made can seem unstable, most of all where that element is among its competing phases.", "r²SCAN can give a metal moments that are too large, or that the real one lacks, and can choose the wrong order."], "caution": "Some of these results are doubtful; see the notes after them.", "structure": {"cell": {"a": 8.063, "c": 11.64}, "sites": [["La", "4a", 0, 0, 0.25], ["Co", "4d", 0, 0.5, 0], ["Co", "16k", 0.0584, 0.198, 0], ["Co", "16l", 0.1099, 0.6099, 0.3264], ["Ga", "16l", 0.1829, 0.6829, 0.1262]], "relaxed_in": "r²SCAN", "starting_structure": "a calculated one from the Alexandria database"}, "values": {"sites": {"La": {"Vzz_1e21_V_per_m2": -4.02, "asymmetry": 0.0, "isotope": "139La", "quadrupole_coupling_size_MHz": 20.0, "highest_NQR_line_MHz": 4.29}, "Co1": {"Vzz_1e21_V_per_m2": -4.06, "asymmetry": 0.75, "isotope": "59Co", "quadrupole_coupling_size_MHz": 41.3, "highest_NQR_line_MHz": 8.32}, "Co2": {"Vzz_1e21_V_per_m2": 1.91, "asymmetry": 0.28, "isotope": "59Co", "quadrupole_coupling_size_MHz": 19.4, "highest_NQR_line_MHz": 4.12}, "Co3": {"Vzz_1e21_V_per_m2": -1.66, "asymmetry": 0.87, "isotope": "59Co", "quadrupole_coupling_size_MHz": 16.8, "highest_NQR_line_MHz": 3.31}, "Ga": {"Vzz_1e21_V_per_m2": -4.92, "asymmetry": 0.35, "Vzz_axis": "at 28° to its shortest bond (to Co)", "isotope": "69Ga", "quadrupole_coupling_size_MHz": 20.3, "highest_NQR_line_MHz": 10.4}}}, "ground_state": {"method": "r²SCAN", "program": "dft", "energy_above_hull_meV_per_atom": 52, "magnetic_order": "ferromagnetic"}, "notes_on_the_results": {"notes": ["By Löwdin's projections, Ga's p orbital along the axis of Vzz holds 0.95 electrons, and the two across it 0.86 each on average. These counts move charge from anions to cations, so they compare only between sites with like neighbours, and to about 0.03 electron. In our tests an imbalance of under 0.2 electron followed the gradient poorly.", "At La, Co1, Co2 and Co3, a coarser mesh of k-points may change the gradient by up to a quarter, or by 0.04 × 10²¹ V/m² where it is small.", "Where the asymmetry is near 1, Vzz's sign and axis say little."]}, "run_times": {"this_property": ["r²SCAN single point with electric field gradients, 2 runs (28 atoms, spin-polarised): 1.9 min (5×5×5 k-mesh) and 4.2 min (7×7×7 k-mesh) on 16 vCPUs.", "r²SCAN single point (28 atoms, 288 k-points, spin-polarised): 3.0 min on 16 vCPUs (Intel Xeon).", "Together these used 2.4 vCPU-hours."]}}